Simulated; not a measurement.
{"formula": "Mg(HSeO3)2·4H2O", "space_group": "C2/c", "property": "Bader charges", "method": {"name": "r²SCAN+rVV10, with Bader's analysis of the density", "program": "our DFT code", "known_error": "In our tests on over 100 crystals, our DFT code's and VASP's mean charges of an element differed by 0.01 e in the median, and by about 0.3 e at most, in perchlorates, where our DFT code's match a calculation with all the electrons."}, "notes": ["Sites are numbered by element in the order of the structure's list, and are given only where an element's atoms differ by 0.05 e or more.", "A Bader charge is not an oxidation state: in a salt it's usually smaller, and in an alloy it also counts how the atoms share the space.", "Our own script averages the atoms' charges, and gives any maximum of the density on a bond between two like atoms of a non-metal or metalloid to those atoms.", "The remaining notes are on the crystal's structure and ground state.", "The gap in r²SCAN+rVV10 is typically 20 to 30% too narrow, by our tests."], "structure": {"cell": {"a": 14.54, "b": 7.403, "c": 10.939, "beta": 126.89}, "sites": [["Mg", "4e", 0, 0.0313, 0.25], ["H", "8f", 0.0596, 0.3809, 0.3328], ["H", "8f", 0.0618, 0.3195, 0.8316], ["H", "8f", 0.176, 0.4317, 0.064], ["H", "8f", 0.1792, 0.2291, 0.2272], ["H", "8f", 0.2323, 0.4878, 0.9834], ["Se", "8f", 0.1377, 0.135, 0.6131], ["O", "4e", 0, 0.3031, 0.25], ["O", "4e", 0, 0.7581, 0.25], ["O", "8f", 0.1129, 0.037, 0.1898], ["O", "8f", 0.1398, 0.0339, 0.4782], ["O", "8f", 0.1579, 0.4687, 0.9658], ["O", "8f", 0.2108, 0.3545, 0.2399]], "relaxed_in": "r²SCAN+rVV10", "starting_structure": "a calculated one from the Materials Project"}, "values": {"mean_charges_e": {"Mg": 1.78, "H": 0.65, "Se": 2.08, "O": -1.24}, "charges_of_unlike_sites_e": {"O1": -1.33, "O2": -1.35, "O3": -1.21, "O4": -1.21, "O5": -1.28, "O6": -1.16}, "mean_basin_volumes_Å3": {"Mg": 4.6, "H": 1.6, "Se": 17.5, "O": 17.3}}, "ground_state": {"method": "r²SCAN+rVV10", "program": "our DFT code", "energy_above_hull_meV_per_atom": 0, "magnetic_order": "none"}, "notes_on_the_results": {"notes": ["The basins leave out 3% of the cell, where the density is under 0.001 electrons per bohr³."]}, "run_times": {"this_property": ["Our DFT code, r²SCAN+rVV10 single point with Bader charges (46 atoms, 96 k-points): 26 s on 16 vCPUs (AMD EPYC)."]}}